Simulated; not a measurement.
{"formula": "AgAuH2F8", "space_group": "C2/m", "property": "spin–orbit splittings at the band edges", "method": {"name": "r²SCAN with spin–orbit coupling", "program": "dft", "known_error": "In our tests on 11 semiconductors with no atom heavier than tellurium, r²SCAN's split-off energies were typically 5% under the measured ones (in Carrier and Wei, arXiv:cond-mat/0403409), while its gaps are usually too narrow, and its spin splittings have had only one test against measurement (Sakano et al., arXiv:1205.3005)."}, "notes": ["The bands, and so the gap, were made self-consistent with spin–orbit coupling, with no atom moved.", "The crystal has an inversion, which with time reversal keeps every level twofold, so no band's spins are split.", "Coordinates of k are in the reciprocal axes of the conventional cell.", "The remaining notes are on the crystal's structure and ground state.", "r²SCAN+rVV10 puts Cu's and Ag's filled d levels too high, so such a compound's gap is typically 1 to 2 eV too narrow, and can close."], "values": {"r²SCAN_gap_without_the_coupling_eV": 0.9, "r²SCAN_gap_with_the_coupling_eV": 0.89, "valence_top_at": "zone-boundary point k = (0.5, 0.5, 0)", "conduction_bottom_at": "zone-boundary point k = (0.5, 0.5, −0.5)", "valence_spin_splitting_meV": 0, "valence_spin_splitting_coefficient_α_eV_Å": 0, "conduction_spin_splitting_meV": 0, "conduction_spin_splitting_coefficient_α_eV_Å": 0}, "structure": {"cell": {"a": 7.904, "b": 5.395, "c": 6.971, "beta": 97.18}, "sites": [["Ag", "2a", 0, 0, 0], ["Au", "2c", 0, 0, 0.5], ["H", "4i", 0.3142, 0, 0.7937], ["F", "4i", 0.2437, 0, 0.5417], ["F", "4i", 0.3107, 0, 0.9289], ["F", "8j", -0.0054, 0.2328, 0.2891]], "relaxed_in": "r²SCAN+rVV10", "starting_structure": "a calculated one from the Alexandria database"}, "ground_state": {"method": "r²SCAN+rVV10", "program": "dft", "energy_above_hull_meV_per_atom": 53, "magnetic_order": "none"}, "notes_on_the_results": {"notes": ["Without the coupling, neither edge is a threefold level that lies clear of the other bands, so no split-off energy is given."]}, "run_times": {"this_property": ["r²SCAN single point, 2 runs (12 atoms): 6 s (75 k-points) and 19 s (288 k-points) on 4 vCPUs (Intel Xeon).", "r²SCAN single point with band energies (12 atoms, 160 k-points, bands at 234 k-points): 9 s on 16 vCPUs (Intel Xeon).", "r²SCAN single point with band energies, 2 runs (12 atoms, 160 k-points): 15 s (bands at 60 k-points) and 19 s (bands at 30 k-points) on 4 vCPUs (Intel Xeon).", "r²SCAN+SOC single point with band energies (12 atoms, 100 k-points, with a search for the band edges over many further k-points): 15 s on 16 vCPUs (Intel Xeon).", "Together these used 10 vCPU-minutes."]}}